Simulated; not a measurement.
{"material": "amorphous SiO₂/largely crystalline HfO₂ with an oxide layer of 50% Mg and 50% Sm", "family": "dipole layers between amorphous silica and largely crystalline hafnia", "design": {"dopant": "Mg", "codopant": "Sm", "share": 50}, "added_cations_1e14_per_cm2": {"Mg": 3.63, "Sm": 3.63}, "method": "Learned potentials made this structure. NEP89 quenched the two films, and PET-MAD relaxed them, and then, with every mass set to 25 u, melted the middle of the stack at 5000 K, held it at 3200 K for 4.5 ps, cooled it to 1400 K in 9 ps and then to 100 K, and relaxed it. r²SCAN in our DFT code at 500 eV (PAW, Γ point, dipole correction) then relaxed it for up to 12 steps, towards 0.12 eV/Å. Atoms tagged 0 stayed where the potentials put them, and those tagged 2 moved as one body. The undoped stacks' and crystalline oxides' values were calculated beforehand in our DFT code, with the same PAW files. A threshold shift is the vacuum step of a blank, which is the same stack with a layer of HfO₂, less this stack's. The learned potential is poor for open 4f shells, so it melted Y in place of Sm, and only the DFT relaxation tells the two apart. There Sm is trivalent, with its 4f electrons held in the core, so their levels are left out of the gap.", "check_against_measurements": "This method missed its check: for six elements, differences between mean shifts were 0.32 V off, where 0.25 was allowed and predicting no change gives 0.44. That supports a large change's direction, and not its size. The other quantities are unchecked. No measured shift was compared for Sm.", "limits": "There is no silicon channel, gate metal or fixed charge, and the layer was put at the interface by hand. The potentials have no explicit long-range electrostatics. PET-MAD's energies favour large dipoles more than r²SCAN's do, so it probably exaggerates differences between layers. The slab's free faces can set its gap. The melt's height is fixed by an assumed volume for each oxide, which the added thickness mostly repeats.", "note": "This is one small glass. Its step scatters from glass to glass by 0.6 to 1.2 V, depending on the layer, so only the mean of many is a prediction. A state's shares are as our DFT code divides it among the atoms, and another division would give other shares.", "caution": "Some of these results are doubtful; see the notes after them.", "zero_of_the_shifts": "The blank only adds HfO₂ to HfO₂, which should shift nothing, yet its vacuum step lies 0.26 ± 0.05 V from that of the stack with no layer, for an unknown cause. So the zero of these shifts is unsure by about that much, and those from the blank were mostly more negative than the measured ones.", "threshold_shift_of_all_cells_V": {"mean": -0.436, "standard_error": 0.072, "cells": 128, "mean_from_the_stack_with_no_layer": -0.172}, "r2SCAN": {"vacuum_step_hafnia_less_silica_eV": -1.275, "slab_gap_eV": 4.213, "highest_filled_state_shares": {"Si": 0.0, "O": 0.94, "Hf": 0.04, "Mg": 0.0, "Sm": 0.01}, "lowest_empty_state_shares": {"Si": 0.0, "O": 0.47, "Hf": 0.51, "Mg": 0.01, "Sm": 0.01}, "threshold_shift_V": -0.265, "largest_force_left_eV_per_angstrom": 0.769, "dopants": {"Mg": {"effective_coordination_number": 4.56, "oxygen_bond_angstrom": 2.057, "share_of_its_oxygens_on_Si": 0.35, "share_of_its_oxygens_on_Hf": 0.71}, "Sm": {"effective_coordination_number": 5.5, "oxygen_bond_angstrom": 2.341, "share_of_its_oxygens_on_Si": 0.52, "share_of_its_oxygens_on_Hf": 0.65}}, "Si_O_Si_bridges": 41, "oxygens_on_one_Si": 14, "O_O_bonds": 0}, "structure_from_the_learned_potentials": {"cell_angstrom": [10.5, 10.5, 29.0], "elements": "Si O Si O O O O Si Si Si O Si Si O O O O O Si O O O Si Si O O Si O O Si Si O Si O O O O O Si O O Si O O O O O Si Si O O O O Si Si O O O O O O Si Si O O O O Si O Si O O O Hf Hf O Hf Hf O Hf Hf O O O O O O O O O Hf Hf Hf O O O O O O O Hf Hf Hf Hf O O O O Hf O O O Hf O O Hf O O O O O Hf O O O O O Hf O O O O Hf O Hf Hf Hf Hf O O O O O Hf Mg O O Sm Mg O O Sm Mg Sm Mg Sm O O O O O O", "tags": "111110010000110110011101010101100001001110000101001011000001110010111011222111211211211111222111121211121212111112122212112122121112111112111221111111111111111111", "positions_angstrom": [[6.666, 5.433, 9.828], [8.634, 9.064, 12.304], [0.637, 3.737, 10.79], [3.307, 9.29, 11.526], [7.282, 1.002, 9.81], [4.228, 0.771, 6.218], [3.615, 0.023, 8.573], [0.66, 6.529, 10.236], [8.544, 1.323, 6.334], [1.654, 8.799, 6.838], [7.317, 7.693, 6.315], [6.32, 3.353, 6.37], [4.254, 4.085, 14.204], [7.271, 3.908, 9.699], [10.498, 6.438, 8.759], [3.292, 5.414, 14.129], [0.108, 5.271, 11.068], [3.289, 8.769, 6.669], [4.272, 9.977, 7.188], [7.178, 6.156, 11.15], [0.706, 9.91, 12.174], [10.362, 5.319, 15.359], [1.027, 1.058, 6.049], [6.539, 2.464, 9.448], [3.034, 5.487, 8.235], [5.379, 2.367, 10.633], [7.544, 6.204, 6.958], [0.048, 7.859, 10.885], [8.376, 9.32, 8.198], [5.754, 2.54, 12.22], [8.942, 2.747, 12.441], [3.107, 3.1, 7.344], [0.102, 6.146, 7.18], [7.594, 2.522, 5.786], [7.888, 10.376, 5.918], [9.76, 2.853, 11.028], [9.104, 5.886, 6.651], [1.35, 9.315, 8.38], [2.213, 10.421, 11.669], [9.651, 10.312, 10.188], [2.293, 6.444, 10.405], [2.081, 4.222, 7.879], [1.308, 1.248, 7.655], [0.946, 4.78, 6.872], [2.177, 1.953, 5.271], [2.48, 0.795, 12.99], [8.712, 1.345, 7.978], [4.675, 8.402, 11.379], [7.343, 9.203, 6.918], [6.665, 4.953, 6.378], [7.357, 2.778, 12.254], [1.139, 9.95, 5.791], [5.488, 1.263, 13.224], [3.709, 6.199, 9.579], [8.544, 0.18, 9.102], [5.803, 9.532, 7.31], [6.145, 2.661, 7.849], [0.892, 7.412, 6.53], [7.179, 6.339, 8.537], [9.815, 8.129, 16.932], [1.324, 3.708, 9.286], [9.91, 9.238, 11.38], [2.012, 0.276, 8.766], [4.918, 3.121, 5.533], [1.58, 3.374, 12.028], [10.025, 1.533, 5.689], [1.879, 0.721, 10.302], [8.872, 4.859, 14.776], [5.007, 5.236, 9.824], [3.613, 2.255, 6.044], [4.454, 7.654, 9.919], [6.049, 9.174, 11.687], [2.065, 9.552, 21.88], [9.071, 7.88, 23.01], [0.332, 5.444, 21.402], [0.525, 6.062, 19.408], [9.13, 2.522, 20.847], [3.827, 0.849, 14.713], [9.08, 4.454, 21.907], [0.567, 0.718, 13.955], [5.34, 7.504, 19.232], [7.321, 6.635, 23.138], [4.433, 9.449, 14.715], [7.144, 0.986, 20.655], [5.569, 1.488, 22.584], [8.744, 1.73, 18.967], [2.046, 7.977, 14.806], [1.97, 0.325, 15.488], [2.318, 1.781, 18.661], [2.16, 4.014, 16.913], [3.812, 0.152, 22.417], [7.313, 0.152, 22.429], [5.568, 7.888, 23.004], [3.839, 8.812, 19.715], [3.833, 3.554, 20.255], [0.304, 8.671, 19.518], [0.312, 1.018, 20.6], [3.823, 9.074, 23.72], [5.509, 1.83, 18.809], [9.071, 1.484, 22.6], [8.775, 9.721, 16.199], [1.088, 2.08, 16.969], [3.809, 0.202, 18.579], [3.832, 5.447, 21.4], [3.835, 6.21, 19.387], [2.07, 1.488, 22.582], [7.25, 6.772, 19.487], [2.06, 6.981, 21.203], [1.182, 8.895, 16.312], [3.821, 0.973, 20.571], [8.004, 3.986, 15.796], [4.185, 1.19, 16.675], [2.069, 2.502, 20.736], [5.582, 4.461, 21.897], [8.353, 9.363, 18.606], [0.31, 0.15, 22.427], [5.562, 6.98, 21.198], [3.821, 6.633, 23.141], [3.216, 2.859, 14.418], [0.317, 9.07, 23.729], [10.298, 3.389, 17.606], [7.109, 0.465, 18.595], [7.311, 9.073, 23.729], [6.071, 4.699, 17.85], [2.08, 4.458, 21.899], [0.322, 6.629, 23.147], [7.363, 3.604, 20.289], [7.336, 5.444, 21.4], [0.333, 3.516, 20.397], [7.47, 0.688, 16.695], [9.241, 1.316, 13.156], [5.57, 9.553, 21.868], [3.874, 7.417, 14.497], [2.369, 9.503, 17.857], [0.563, 5.304, 17.348], [9.19, 7.42, 18.991], [5.576, 2.551, 20.818], [2.067, 7.884, 23.009], [10.437, 0.341, 17.169], [0.549, 2.422, 14.995], [9.074, 5.718, 17.871], [9.074, 6.977, 21.202], [9.065, 9.548, 21.883], [2.063, 7.767, 19.246], [10.111, 10.468, 19.074], [7.848, 6.072, 14.436], [9.388, 4.022, 13.414], [4.324, 3.491, 17.546], [5.81, 9.106, 16.044], [5.144, 4.133, 15.513], [5.058, 3.882, 12.812], [7.207, 7.409, 12.801], [6.439, 5.488, 16.023], [1.349, 4.192, 13.982], [7.123, 10.386, 13.01], [8.059, 3.746, 17.933], [10.232, 9.675, 14.831], [7.371, 9.218, 14.805], [5.267, 7.163, 15.931], [1.736, 7.051, 17.353], [5.616, 9.445, 18.073], [4.724, 7.331, 12.655]]}, "structure_after_r2SCAN": {"cell_angstrom": [10.5, 10.5, 29.0], "elements": "Si O Si O O O O Si Si Si O Si Si O O O O O Si O O O Si Si O O Si O O Si Si O Si O O O O O Si O O Si O O O O O Si Si O O O O Si Si O O O O O O Si Si O O O O Si O Si O O O Hf Hf O Hf Hf O Hf Hf O O O O O O O O O Hf Hf Hf O O O O O O O Hf Hf Hf Hf O O O O Hf O O O Hf O O Hf O O O O O Hf O O O O O Hf O O O O Hf O Hf Hf Hf Hf O O O O O Hf Mg O O Sm Mg O O Sm Mg Sm Mg Sm O O O O O O", "tags": "111110010000110110011101010101100001001110000101001011000001110010111011222111211211211111222111121211121212111112122212112122121112111112111221111111111111111111", "positions_angstrom": [[6.67, 5.436, 9.818], [8.593, 9.15, 12.224], [0.595, 3.669, 10.715], [3.261, 9.305, 11.322], [7.282, 1.011, 9.813], [4.228, 0.771, 6.218], [3.615, 0.023, 8.573], [0.692, 6.543, 10.227], [8.544, 1.323, 6.334], [1.654, 8.799, 6.838], [7.317, 7.693, 6.315], [6.32, 3.353, 6.37], [4.274, 4.104, 14.243], [7.24, 3.908, 9.672], [10.498, 6.438, 8.759], [3.324, 5.424, 14.008], [0.322, 5.251, 11.131], [3.289, 8.769, 6.669], [4.272, 9.977, 7.188], [7.26, 6.111, 11.123], [0.712, 9.88, 12.105], [10.253, 5.309, 15.225], [1.027, 1.058, 6.049], [6.519, 2.465, 9.438], [3.034, 5.487, 8.235], [5.315, 2.401, 10.58], [7.544, 6.204, 6.958], [-0.019, 7.811, 10.902], [8.376, 9.32, 8.198], [5.7, 2.568, 12.164], [8.888, 2.811, 12.272], [3.107, 3.1, 7.344], [0.102, 6.146, 7.18], [7.594, 2.522, 5.786], [7.888, 10.376, 5.918], [9.606, 2.984, 10.815], [9.104, 5.886, 6.651], [1.35, 9.315, 8.38], [2.191, 10.425, 11.585], [9.691, 10.312, 10.136], [2.327, 6.566, 10.345], [2.081, 4.222, 7.879], [1.308, 1.248, 7.655], [0.946, 4.78, 6.872], [2.177, 1.953, 5.271], [2.49, 0.798, 12.883], [8.712, 1.345, 7.978], [4.65, 8.477, 11.145], [7.343, 9.203, 6.918], [6.665, 4.953, 6.378], [7.303, 2.73, 12.152], [1.139, 9.95, 5.791], [5.439, 1.28, 13.134], [3.728, 6.265, 9.51], [8.544, 0.18, 9.102], [5.803, 9.532, 7.31], [6.145, 2.661, 7.849], [0.892, 7.412, 6.53], [7.179, 6.339, 8.537], [9.746, 8.095, 16.671], [1.331, 3.692, 9.258], [9.896, 9.236, 11.336], [2.012, 0.276, 8.766], [4.918, 3.121, 5.533], [1.393, 3.071, 11.968], [10.025, 1.533, 5.689], [1.838, 0.775, 10.266], [8.775, 4.9, 14.611], [5.008, 5.313, 9.85], [3.613, 2.255, 6.044], [4.456, 7.747, 9.672], [5.994, 9.274, 11.485], [2.099, 9.406, 21.671], [9.105, 7.734, 22.802], [0.366, 5.298, 21.193], [0.529, 5.942, 19.205], [9.198, 2.418, 20.672], [3.821, 0.823, 14.554], [9.114, 4.308, 21.699], [0.56, 0.802, 13.79], [5.406, 7.151, 18.875], [7.355, 6.489, 22.93], [4.375, 9.437, 14.269], [7.103, 0.834, 20.439], [5.603, 1.342, 22.376], [8.816, 1.575, 18.885], [1.954, 8.0, 14.556], [1.943, 0.409, 15.367], [2.415, 1.724, 18.411], [2.069, 4.009, 16.76], [3.846, 0.007, 22.209], [7.347, 0.006, 22.22], [5.602, 7.743, 22.795], [3.861, 8.534, 19.315], [3.867, 3.389, 20.113], [0.296, 8.58, 19.334], [0.403, 0.896, 20.401], [3.857, 8.929, 23.512], [5.737, 2.086, 18.54], [9.105, 1.338, 22.392], [8.728, 9.798, 16.059], [1.1, 2.01, 16.78], [3.792, -0.056, 18.334], [3.865, 5.301, 21.192], [3.723, 5.888, 19.193], [2.104, 1.342, 22.374], [7.32, 6.992, 19.354], [2.094, 6.836, 20.995], [1.091, 8.854, 16.101], [3.913, 0.786, 20.314], [7.832, 4.003, 15.537], [4.405, 0.658, 16.477], [2.095, 2.342, 20.54], [5.616, 4.315, 21.689], [8.394, 9.367, 18.305], [0.344, 0.004, 22.219], [5.596, 6.835, 20.989], [3.855, 6.487, 22.932], [3.247, 2.861, 14.413], [0.351, 8.924, 23.52], [10.217, 3.277, 17.404], [7.056, 0.394, 18.413], [7.344, 8.927, 23.52], [5.891, 5.456, 17.816], [2.114, 4.312, 21.69], [0.356, 6.484, 22.938], [7.415, 3.519, 20.089], [7.37, 5.299, 21.191], [0.391, 3.388, 20.181], [7.631, 0.944, 16.621], [9.285, 1.397, 12.953], [5.604, 9.407, 21.66], [3.788, 7.475, 14.169], [2.26, 9.406, 17.673], [0.436, 5.221, 17.196], [9.176, 7.384, 18.75], [5.635, 2.426, 20.617], [2.101, 7.738, 22.8], [10.466, 0.304, 17.016], [0.503, 2.469, 14.864], [8.971, 5.611, 17.743], [9.108, 6.831, 20.994], [9.099, 9.402, 21.674], [2.022, 7.613, 19.024], [10.104, 10.395, 18.893], [7.833, 6.197, 14.411], [9.271, 4.108, 13.231], [4.153, 3.93, 17.754], [5.623, 9.247, 15.807], [5.094, 4.234, 15.599], [5.094, 3.896, 12.855], [7.103, 7.486, 12.736], [6.425, 5.673, 15.868], [1.312, 4.282, 13.809], [7.076, 10.48, 12.864], [7.979, 3.412, 17.645], [10.178, 9.777, 14.684], [7.27, 9.448, 14.69], [5.235, 7.273, 15.516], [1.637, 6.959, 17.119], [5.706, 9.353, 17.887], [4.655, 7.321, 12.338]]}, "notes_on_the_results": {"known_limit": "Where our DFT code holds a lanthanide's 4f shell in the core, it uses pslibrary's PAW files with an added f projector. That projector was set by agreement with VASP, so a repeat in VASP isn't wholly independent. "}, "run_times": ["melt and quench of 2 cells with the learned potential PET-MAD, 64 runs (162 atoms): 2,073 to 5,385 s each on 4 vCPUs (AMD EPYC, Intel Xeon).", "r²SCAN relaxation in our DFT code, 128 runs (162 atoms): 126 to 837 s each on 16 vCPUs (AMD EPYC, Intel Xeon).", "HSE06 single point in our DFT code, 4 runs (162 atoms): 454 to 574 s each on 16 vCPUs (AMD EPYC)."]}